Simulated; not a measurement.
{"formula": "KBa2IO6", "space_group": "R-3", "property": "refractive index and optical absorption", "method": {"name": "r²SCAN by independent particles, moved to HSE06's gap, without excitons, local fields, phonons or spin–orbit coupling", "program": "dft", "known_error": "In our tests on 54 crystals with direct gaps over 1.2 eV, it missed the refractive index measured below the gap by 3% on average, while Abbe numbers were about a quarter too high, and absorption near the edge was often only half the measured."}, "notes": ["If p, d or f levels of I form a band edge, spin–orbit coupling mixes them, which can brighten a weak or forbidden transition, though not one that parity forbids.", "The remaining notes are on the crystal's structure and ground state.", "The gap in r²SCAN is typically 20 to 30% too narrow, by our tests."], "values": {"refractive_index_at_long_wavelengths": 1.81, "electronic_permittivity": 3.28, "refractive_index_at_589_nm": 1.84, "refractive_index_at_589_nm_by_polarisation": {"across c": 1.84, "along c": 1.83}, "birefringence_at_long_wavelengths": 0.011, "birefringence_at_589_nm": 0.012, "abbe_number": 49, "onset_of_direct_absorption_at_1_per_μm_eV": 5.4, "onset_above_band_gap_eV": 0.57, "onset_of_direct_absorption_at_10_per_μm_eV": 6.26, "direct_absorption_at_589_nm_per_μm": 0, "efficiency_of_an_ideal_solar_cell_0.5_μm_thick_by_direct_absorption_percent": 0.0}, "structure": {"cell": {"a": 6.212, "c": 14.614}, "sites": [["K", "3a", 0, 0, 0], ["Ba", "6c", 0, 0, 0.2525], ["I", "3b", 0, 0, 0.5], ["O", "18f", 0.0568, 0.4647, 0.2411]], "relaxed_in": "r²SCAN", "starting_structure": "a guess, made by putting other elements into another crystal's structure, and relaxing or resizing it with learned potentials"}, "ground_state": {"method": "r²SCAN", "program": "dft", "energy_above_hull_meV_per_atom": 0, "magnetic_order": "none"}, "notes_on_the_results": {"notes": ["Every transition is moved up by 1.15 eV, which makes the least direct gap 5.06 eV, as in HSE06. The band gap in HSE06 is 4.83 eV, and without phonons nothing is absorbed between the two.", "The transition across r²SCAN's least direct gap, at Γ, is forbidden or nearly so: its Kane energy 2|p|²/m is under 0.01 eV. The first transition at that point whose mean Kane energy is 1 eV or more lies 0.72 eV higher.", "Direct absorption that is under 1 per μm, but can still matter in a thick piece, begins at the least direct gap of 5.06 eV.", "The polarisations' onsets lie close together: their spread, from where one reaches 1 per μm to where all do, is 0.07 eV.", "Up to 12 eV, the mean ε₂, smoothed by 0.1 eV, has peaks of 2.0 at 6.7 eV, 5.2 at 9.4 eV and 6.6 at 10.9 eV.", "The onsets share the error of HSE06's gap. In our tests on crystals other than halides to which it gave 4 to 6 eV, HSE06 missed 14 measured band gaps by 0.4 eV on average, nearly always too narrow, and 28 edges of absorption by as much, either way."]}, "run_times": {"this_property": ["HSE06 single point with band energies (10 atoms, 3×3×3 k-mesh, bands at 3 k-points): 8 s on 16 vCPUs (AMD EPYC).", "r²SCAN single point with independent-particle optics (10 atoms, 5×5×5 k-mesh, 85 bands, k·p interpolation between the k-points): 44 s on 4 vCPUs (Intel Xeon).", "r²SCAN single point with independent-particle optics (10 atoms, 5×5×5 k-mesh, 1 k-point for the optics, 29 empty bands): 18 s on 4 vCPUs (Intel Xeon).", "Together these used 6.3 vCPU-minutes."]}}